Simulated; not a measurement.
{"formula": "BaMg2Ag2", "space_group": "I4/mmm", "property": "electric field gradients and quadrupole couplings", "method": {"name": "r²SCAN", "program": "dft", "known_error": "In our tests on 74 crystals, 83 quadrupole couplings of various elements lay typically 10% from the measured ones, and within 25% four times in five, though small ones can be far off."}, "notes": ["The gradients are for atoms at rest. Vzz is the tensor's principal value of largest size. A coupling is the size of eQVzz/h, for the isotope's tabulated quadrupole moment Q (Stone, IAEA, INDC(NDS)-0833, 2021).", "The remaining notes are on the crystal's structure and ground state.", "Another structure of this formula, one from OQMD in space group I4/mmm too but with its atoms arranged differently, lies 64 meV per atom below the crystal."], "caution": "Some of these results are doubtful; see the notes after them.", "structure": {"cell": {"a": 5.107, "c": 10.527}, "sites": [["Ba", "2a", 0, 0, 0], ["Mg", "4e", 0, 0, 0.3514], ["Ag", "4d", 0, 0.5, 0.25]], "relaxed_in": "r²SCAN", "starting_structure": "a calculated one from the Alexandria database"}, "values": {"sites": {"Ba": {"Vzz_1e21_V_per_m2": -2.81, "asymmetry": 0.0, "isotope": "137Ba", "quadrupole_coupling_size_MHz": 16.1, "highest_NQR_line_MHz": 8.03}, "Mg": {"Vzz_1e21_V_per_m2": 0.54, "asymmetry": 0.0, "Vzz_axis": "along c", "isotope": "25Mg", "quadrupole_coupling_size_MHz": 2.62, "highest_NQR_line_MHz": 0.786}, "Ag": {"Vzz_1e21_V_per_m2": 7.32, "asymmetry": 0.0}}}, "ground_state": {"method": "r²SCAN", "program": "dft", "energy_above_hull_meV_per_atom": 78, "magnetic_order": "none"}, "notes_on_the_results": {"notes": ["At Ba and Ag, a coarser mesh of k-points may change the gradient by up to a quarter, or by 0.04 × 10²¹ V/m² where it is small."]}, "run_times": {"this_property": ["r²SCAN single point with electric field gradients (5 atoms, 3,200 k-points): 8 s on 16 vCPUs (AMD EPYC).", "r²SCAN single point with electric field gradients (5 atoms, 1,600 k-points): 19 s on 4 vCPUs (Intel Xeon).", "Together these used 3.4 vCPU-minutes."]}}